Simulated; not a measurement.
{"formula": "Co13Ni3", "space_group": "Amm2", "property": "magnetic ground state among collinear orders", "method": {"name": "r²SCAN", "program": "dft", "known_error": "On metals of V to Ni other than oxides and halides in our tests, it told rightly whether a magnet has a net moment or is an antiferromagnet in 82 of 96, made strong magnets' net moments 14% too large on average, and gave moments to 13 of 22 that have no magnetic order. Its competing phases and elements may have used one too. Put on one zero, their energies agreed within 0.13 meV per atom in nine of ten, but about one magnetic run in fifty ended in another state."}, "notes": ["The moments are spins alone, and a site's is that within a sphere whose radius is about 0.4 of its atom's shortest bond.", "A label such as Co1 counts that element's sites, in the structure's order.", "Moments that are too large can reverse the polarisation's sign, as they do in iron.", "r²SCAN puts the magnetic metals Cr, Fe and Co too low in energy beside many of their compounds, so one that has been made can seem unstable, most of all where that element is among its competing phases.", "In our tests r²SCAN made most magnetic metals' net moments too large, a few by over half. A weak moment can be several times too large, and even a large one may not be real."], "caution": "Some of these results are doubtful; see the notes after them.", "structure": {"cell": {"a": 4.94, "b": 8.02, "c": 8.581}, "sites": [["Co", "2a", 0, 0, 0.0022], ["Co", "2a", 0, 0, 0.5021], ["Co", "2b", 0.5, 0, 0.5], ["Co", "4c", 0.2523, 0, 0.2487], ["Co", "4d", 0, 0.2508, 0.1675], ["Co", "4e", 0.5, 0.25, 0.1652], ["Co", "8f", 0.2498, 0.2501, 0.4162], ["Ni", "2b", 0.5, 0, 1], ["Ni", "4c", 0.2508, 0, 0.7508]], "relaxed_in": "r²SCAN", "starting_structure": "a calculated one from the Alexandria database"}, "values": {"magnetic_order": "ferromagnetic", "kind_of_order_is_decided_in_this_method": true, "net_moment_μB_per_formula_unit": 25.4, "magnetisation_T": 1.74, "site_moments_μB": {"Co1": 1.93, "Co2": 1.91, "Co3": 1.92, "Co4": 1.9, "Co5": 1.93, "Co6": 1.94, "Co7": 1.93, "Ni1": 0.78, "Ni2": 0.8}, "spin_polarisation_at_fermi_level_percent": -65, "list_of_orders": [{"order": "parallel spins", "energy_meV_per_magnetic_atom": 0}, {"order": "spins opposed in none of the Co4–Co4 pairs at 2.45 Å, none of the Co2–Co5 pairs at 2.45 Å, none of the Co1–Co4 pairs at 2.45 Å and all of the Co7–Ni2 pairs at 2.46 Å (0.4 to 0.8 μB on Ni)", "energy_meV_per_magnetic_atom": 152}, {"order": "spins opposed in none of the Co4–Co4 pairs at 2.45 Å, all of the Co2–Co5 pairs at 2.45 Å, all of the Co1–Co4 pairs at 2.45 Å and none of the Co7–Ni2 pairs at 2.46 Å (0.3 to 0.6 μB on Ni)", "energy_meV_per_magnetic_atom": 161}, {"order": "spins opposed in all of the Co4–Co4 pairs at 2.45 Å, none of the Co2–Co5 pairs at 2.45 Å, half of the Co1–Co4 pairs at 2.45 Å and none of the Co7–Ni2 pairs at 2.46 Å (0.2 to 0.5 μB on only 2/3 of the Ni)", "energy_meV_per_magnetic_atom": 256}]}, "ground_state": {"method": "r²SCAN", "program": "dft", "energy_above_hull_meV_per_atom": 25}, "notes_on_the_results": {"notes": ["By their coarse meshes of k-points, the list's energies can be several meV off.", "The polarisation is averaged over about 0.1 eV, and is negative since it favours the minority spin.", "This is the lowest state found from 53 collinear starts. The list's distances and energies, per Co or Ni atom, are from rougher runs with fewer k-points, on the structure relaxed from parallel spins. With the two compared states relaxed and with the full k-points, the best other state lies 137 meV per Co or Ni atom higher. The list leaves out further states, from +167 up."]}}